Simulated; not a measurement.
{"formula": "P4S3", "space_group": "Pnma", "property": "relaxed structure and ground state", "method": {"name": "MS2", "program": "VASP 6.6.1", "in_general": "The crystal is relaxed with density functional theory in VASP, a plane-wave PAW code, using MS2, a meta-GGA functional, with spin. DFT starts from a learned potential's guess (PET-MAD or PET-OMat) where that lies near the starting structure, and from the starting structure too where the guess goes far. A few collinear magnetic orders are tried wherever a moment survives, and the relaxation keeps the starting symmetry unless such an order lowers it. All this is at 0 K, for perfectly ordered crystals, without zero-point energy, spin–orbit coupling, a Hubbard U or long-range dispersion forces. VASP gives the energies, forces and stresses, and our own optimiser moves the atoms and the cell, with the stress corrected for the finite cutoff. In our tests, runs on one structure settled in states up to 0.17 eV per atom apart, and volumes were up to 8% too small."}, "values": {"volume_Å3_per_atom": 28.27, "density_g_per_cm3": 1.85, "formation_energy_eV_per_atom": -0.149, "band_gap_eV": 3.18, "least_direct_gap_eV": 3.18, "magnetic_order": "none"}, "structure": {"cell": {"a": 10.73, "b": 9.828, "c": 15.01}, "sites": [["P", "4c", 0.025, 0.25, 0.0129], ["P", "4c", 0.0688, 0.25, 0.2291], ["P", "4c", 0.1933, 0.25, 0.6857], ["P", "4c", 0.4659, 0.25, 0.9611], ["P", "8d", 0.0292, 0.1365, 0.7394], ["P", "8d", 0.2229, 0.1362, 0.162], ["S", "4c", 0.1618, 0.25, 0.5479], ["S", "4c", 0.4261, 0.25, 0.3659], ["S", "8d", 0.0731, 0.5865, 0.3748], ["S", "8d", 0.1476, 0.087, 0.0375]], "relaxed_in": "MS2", "starting_structure": "a calculated one from the Materials Project", "before_relaxation": {"space_group": "Pnma", "cell": {"a": 10.702, "b": 9.864, "c": 14.258}, "sites": [["P", "4c", 0.0228, 0.25, 0.0097], ["P", "4c", 0.0797, 0.25, 0.2358], ["P", "4c", 0.208, 0.25, 0.6789], ["P", "4c", 0.4683, 0.25, 0.965], ["P", "8d", 0.048, 0.137, 0.7428], ["P", "8d", 0.2301, 0.1366, 0.16], ["S", "4c", 0.1651, 0.25, 0.5357], ["S", "4c", 0.4315, 0.25, 0.3595], ["S", "8d", 0.0634, 0.5868, 0.3724], ["S", "8d", 0.1475, 0.0875, 0.0318]]}}, "notes_on_the_results": {"notes": ["Relaxed P₄S₃: space group Pnma, 56 atoms in the primitive cell, 28.27 Å³ per atom, 1.85 g/cm³", "Neighbours: P1 and P4 have 3 S at 2.11 Å. P2, P3, P5 and P6 have 1 S at 2.09 to 2.10 Å and 2 P at 2.23 to 2.24 Å. S1, S2, S3 and S4 have 2 P at 2.09 to 2.11 Å (103° apart).", "The strongest bonds, judged by their lengths, form separate P₄S₃ groups, and the shortest contact between those is S–S at 3.77 Å.", "DFT ends in this structure both from the starting structure and from a learned potential's guess.", "Formation energy: −0.149 eV per atom, from black P (space group Cmce; measured enthalpies usually start from red P or else from white P, which lies higher) and orthorhombic S₈ (space group Fddd).", "Magnetism: no moments survive from a start with parallel spins.", "Band gap (MS2): 3.18 eV, direct, at Γ."]}, "run_times": {"this_calculation": ["The learned potential PET-MAD, first guess at the structure, which DFT may not use (56 atoms): 13 s on 4 vCPUs (Intel Xeon).", "VASP, MS2 single point, 2 runs (56 atoms, 4 k-points, spin-polarised, light settings): 7.0 to 8.0 min each on 16 vCPUs (Intel Xeon).", "The learned potential PET-OMat, finite-difference Hessian to precondition DFT's relaxation, 4 runs (56 atoms): 11 to 17 s each on 4 vCPUs, summing to 53 s.", "VASP, MS2 relaxation, 3 runs (56 atoms, 4 k-points): from 17 min (5 steps) to 29 min (6 steps) on 16 vCPUs, summing to 74 min.", "VASP, MS2 relaxation (56 atoms, 18 k-points, 3 steps): 20 min on 32 vCPUs (AMD EPYC).", "VASP, MS2 single point with band energies (56 atoms, 8 k-points, bands at 37 k-points): 41 min on 16 vCPUs (AMD EPYC).", "Together these used 45 vCPU-hours."]}}